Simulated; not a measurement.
{"formula": "CuNb2O6", "space_group": "P2_1/c", "property": "electric field gradients and quadrupole couplings", "method": {"name": "r²SCAN", "program": "dft", "known_error": "In our tests on 74 crystals, none a known magnet or with a U, 83 quadrupole couplings lay typically 10% from the measured ones, but small ones can be far off, and in four salts with nearly degenerate d orbitals Fe's Mössbauer splittings were mostly 1.6 to 3 times too large."}, "notes": ["The gradients are for atoms at rest. Vzz is the tensor's principal value of largest size. A coupling is the size of eQVzz/h, for the isotope's tabulated quadrupole moment Q (Stone, IAEA, INDC(NDS)-0833, 2021). A site's number counts its element's sites in the structure's order.", "The gradients are those of the magnetic state, whose order, uneven filling of the orbitals or slight distortion can give a site a gradient or an asymmetry that the structure's symmetry forbids. Where it makes a site's atoms differ, the largest is given. An NQR line leaves out the hyperfine field of that order, which would split it.", "The remaining notes are on the crystal's structure and ground state.", "r²SCAN can choose the wrong magnetic order, or give one to a crystal that really has none."], "caution": "The crystal's structure or ground state is in some doubt; see the notes after the results.", "values": {"sites": {"Cu": {"Vzz_1e21_V_per_m2": -17.4, "asymmetry": 0.24, "Vzz_axis": "at 88° to its shortest bond (to O)", "isotope": "63Cu", "quadrupole_coupling_size_MHz": 92.7, "highest_NQR_line_MHz": 46.8}, "Nb1": {"Vzz_1e21_V_per_m2": 8.66, "asymmetry": 0.39, "isotope": "93Nb", "quadrupole_coupling_size_MHz": 67.0, "highest_NQR_line_MHz": 11.0}, "Nb2": {"Vzz_1e21_V_per_m2": 9.42, "asymmetry": 0.5, "isotope": "93Nb", "quadrupole_coupling_size_MHz": 72.9, "highest_NQR_line_MHz": 11.9}, "O1": {"Vzz_1e21_V_per_m2": -2.45, "asymmetry": 0.74, "isotope": "17O", "quadrupole_coupling_size_MHz": 1.52, "highest_NQR_line_MHz": 0.418}, "O2": {"Vzz_1e21_V_per_m2": -3.56, "asymmetry": 0.64, "isotope": "17O", "quadrupole_coupling_size_MHz": 2.21, "highest_NQR_line_MHz": 0.619}, "O3": {"Vzz_1e21_V_per_m2": -2.92, "asymmetry": 0.72, "isotope": "17O", "quadrupole_coupling_size_MHz": 1.8, "highest_NQR_line_MHz": 0.5}, "O4": {"Vzz_1e21_V_per_m2": -3.55, "asymmetry": 0.5, "isotope": "17O", "quadrupole_coupling_size_MHz": 2.2, "highest_NQR_line_MHz": 0.631}, "O5": {"Vzz_1e21_V_per_m2": 3.17, "asymmetry": 0.63, "isotope": "17O", "quadrupole_coupling_size_MHz": 1.96, "highest_NQR_line_MHz": 0.553}, "O6": {"Vzz_1e21_V_per_m2": 4.83, "asymmetry": 0.52, "isotope": "17O", "quadrupole_coupling_size_MHz": 2.99, "highest_NQR_line_MHz": 0.855}}}, "structure": {"cell": {"a": 4.999, "b": 14.221, "c": 5.786, "beta": 92.35}, "sites": [["Cu", "4e", 0.2497, 0.0023, 0.1537], ["Nb", "4e", 0.2372, 0.6584, 0.2084], ["Nb", "4e", 0.2707, 0.1623, 0.6517], ["O", "4e", 0.0511, 0.5987, 0.9321], ["O", "4e", 0.073, 0.5773, 0.4068], ["O", "4e", 0.0978, 0.246, 0.3452], ["O", "4e", 0.4012, 0.7449, 0.9133], ["O", "4e", 0.4443, 0.0789, 0.8397], ["O", "4e", 0.4363, 0.0967, 0.3562]], "relaxed_in": "r²SCAN", "starting_structure": "a measured one from the Crystallography Open Database"}, "ground_state": {"method": "r²SCAN", "program": "dft", "energy_above_hull_meV_per_atom": 2, "magnetic_order": "antiferromagnetic"}, "notes_on_the_results": {"notes": ["By Löwdin's projections, Cu's d orbitals hold 9.23 electrons, and dxy + dx²−y² − (dxz + dyz)/2 − dz² is −0.64, with z along the axis of Vzz. These counts move charge from anions to cations, so they compare only between sites with like neighbours, and to about 0.03 electron. A positive imbalance makes Vzz more positive, but uneven p orbitals, which aren't counted, often outweigh it.", "The remaining notes are on the crystal's structure and ground state.", "Without a U, the gap in r²SCAN of a compound with moments on an open d shell can be several times too narrow."]}, "run_times": {"this_property": ["r²SCAN single point with electric field gradients (72 atoms, 48 k-points, spin-polarised): 1.9 min on 16 vCPUs (AMD EPYC).", "r²SCAN single point (72 atoms, 48 k-points, spin-polarised): 3.5 min on 16 vCPUs (AMD EPYC).", "Together these used 86 vCPU-minutes."]}}